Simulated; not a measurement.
{"step": "a step that breaks As100–As103, Al184–O214 and F248–H249 and forms As97–As100, As103–H249, Al117–F248 and Al119–F248, which the search gave in place of As–As + HF → As–F + H–As", "site": "one of the stack's own As–As bonds", "place": "1.2 Å into the In₀.₅Ga₀.₅As from interface 1, the upper As-terminated (001) face of In₀.₅Ga₀.₅As under Al₂O₃", "stack": "Al₂O₃ on As-terminated In₀.₅Ga₀.₅As(001)", "model": "The clean cell has 247 atoms and is 11.8 × 11.7 Å in the plane. It repeats 20 Å of In₀.₅Ga₀.₅As and 12 Å of amorphous Al₂O₃, with no vacuum. The cell is a periodic stack of 20 Å of In₀.₅Ga₀.₅As(001), at its own r²SCAN lattice in the plane, and 12 Å of amorphous Al₂O₃, of about 3.2 g/cm³. The alloy is ordered, with In and Ga in alternate planes that are normal to the interface. The channel's two faces have 13 As–Al and 4 As–H bonds, and 4 As–As between their own atoms. The film has just enough oxygen to close every shell. The learned potentials NEP89 and PET-MAD melted the film and cooled it over about 110 ps, with restraints that kept the faces' chosen bonds, the layers and a small dipole, and kept it from crystallising. It was chosen from several such quenches for a clean gap and a weak field in the channel, in r²SCAN. r²SCAN made and undid 12 defects in it, to let it settle, and relaxed its atoms and its period. A real interface has many local structures, and this is only one model. Its faces' As was allowed to bond to the film's metal but not to O, which sets a large dipole. Seven As atoms there are threefold. In HSE06 the film's bands, and probably its defects' levels with them, lie 1.7 eV lower against the channel than on a cation-terminated (001) face, and the barrier for electrons is 1.1 eV in place of 2.8. Measured barriers are nearer the latter.", "method": "Plane-wave PAW DFT in our DFT code, with waves that fade out about a cutoff of 510 eV and end at 561, the one k-point (¼, ¼, ¼) and 0.01 eV of Gaussian smearing. A model of springs sketched routes for this step, with its possible partners and the sides from which they meet. PET-MAD and another learned potential followed those, and proposed 6 routes. The meta-GGA r²SCAN took a single point at each one's top, and relaxed the ends of each, with all atoms free in a fixed lattice. It ran a climbing-image nudged elastic band of five inner images on 2 of them, and the one with about the lowest top is given, with a preference for the named bonds and for low ends. The screened hybrid HSE06 then relaxed that route's ends and band again. The values in the double range-separated hybrid HISS are single points on HSE06's structures. The values in r²SCAN+rVV10 and the GGA RPBE are single points on r²SCAN's structures. The periodic images of each stage's fitted dipole are removed by this study's own model of layered dielectrics. Every functional's start, top and end were solved with a search for lower electronic states. This is one step at one site of one model, and another mechanism can be lower. The energies have no vibrations, tunnelling or temperature.", "known_errors": "Against 10 measured activation energies of H₂'s reaction with dangling bonds and of the H's loss, with zero-point terms, HSE06 was 0.35 eV off on average (16% of their size). That missed our marks, but beat predicting no change between like cases. The others' mean misses were: HISS 0.36 eV (17%), r²SCAN 0.39 eV (18%). At the Si and Ge of a channel, its barriers counted from H₂ in the gas were on average 0.33 eV too low (21%), and its energies to free an H atom 0.48 eV too high (18%). Some of the measured barriers count from H₂ dissolved in the oxide, which could move that first error by 0.1 eV (6%) either way. Those are all in Si, SiGe, SiC or SiO₂, and no other material's, passivant's or step's energy was checked. In 162 cases drawn at random, a wider search from another seed found a top over 0.1 eV lower in r²SCAN for 11, by up to 1.05 eV (65% of its barrier). In 124 cases, VASP's r²SCAN barrier on the same structures differed by 0.01 eV on average (0.9%).", "notes": ["The path was begun for the named step, so a more direct one between these ends can be much lower.", "In HSE06 and r²SCAN the step between the relaxed ends differs from its name, as As97–As100 also forms and As100–F248 is parted at both ends.", "In HSE06 and r²SCAN no part of the molecule ends on the bond's own As100.", "In HSE06 and r²SCAN the program warned that an end may lie above its minimum, which would make the barrier from it too low.", "In r²SCAN the path dips at least 0.05 eV under its start on that side of the top, so the barrier from that dip is higher."], "conventions": "The reaction energy is the end's less the start's. Each is this route's own local minimum, with the reactants or the products side by side, and their lowest form can lie well under it. Atoms keep their numbers in the clean stack, but for added ones and the site's own H, which follow those, and z runs across the layers. Each near atom is given in one periodic image, so a bond may cross the cell's edge. An IAO charge is an atom's charge in our DFT code's intrinsic atomic orbitals.", "bonds_in_HSE06": {"broken": ["As100–As103", "Al184–O214", "F248–H249"], "formed": ["As97–As100", "As103–H249", "Al117–F248", "Al119–F248"]}, "barrier_eV": {"HSE06": 0.28, "HISS": 0.24, "r²SCAN": 0.29, "r²SCAN+rVV10": 0.3, "RPBE": 0.29}, "reverse_barrier_eV": {"HSE06": 1.77, "HISS": 2.01, "r²SCAN": 1.83, "r²SCAN+rVV10": 1.79, "RPBE": 1.5}, "reaction_energy_eV": {"HSE06": -1.49, "HISS": -1.77, "r²SCAN": -1.54, "r²SCAN+rVV10": -1.48, "RPBE": -1.21}, "eV over the neutral site alone and HF in the gas": {"start": {"HSE06": -0.03, "HISS": -0.08, "r²SCAN": -0.22, "r²SCAN+rVV10": -0.38, "RPBE": 0.35}, "top": {"HSE06": 0.26, "HISS": 0.16, "r²SCAN": 0.07, "r²SCAN+rVV10": -0.07, "RPBE": 0.64}, "end": {"HSE06": -1.52, "HISS": -1.85, "r²SCAN": -1.76, "r²SCAN+rVV10": -1.86, "RPBE": -0.86}}, "agreement_of_the_functionals": {"spread_of_the_barrier": "0.06 eV, or 21% of HSE06's barrier", "all_give_the_reaction_energy_one_sign": true}, "paths": {"HSE06": {"distance_along_it_angstrom": [0.0, 2.18, 3.98, 6.37, 8.38, 10.54, 12.06], "uncorrected_energy_eV": [0.0, -0.04, 0.05, 0.28, -1.23, -1.18, -1.48], "lengths_angstrom": {"As97–As100": [3.76, 3.73, 2.51, 2.48, 2.49, 2.45, 2.46], "As100–As103": [2.52, 2.53, 3.8, 5.05, 4.47, 4.34, 4.32], "As100–F248": [3.52, 3.2, 3.34, 2.93, 3.07, 2.76, 2.88], "As103–H249": [3.88, 3.2, 2.39, 2.09, 1.51, 1.51, 1.51], "Al117–F248": [5.36, 5.02, 4.71, 3.64, 3.72, 2.01, 1.88], "Al119–F248": [4.11, 3.74, 3.61, 3.48, 3.34, 2.65, 1.88], "Al184–O214": [2.23, 2.2, 2.42, 2.43, 2.48, 2.65, 2.65], "F248–H249": [0.96, 0.95, 0.95, 1.0, 2.66, 3.01, 3.39]}}, "r²SCAN": {"distance_along_it_angstrom": [0.0, 2.29, 3.97, 6.37, 8.22, 10.18, 11.81], "uncorrected_energy_eV": [0.0, -0.05, 0.04, 0.29, -1.26, -1.08, -1.53], "lengths_angstrom": {"As97–As100": [3.77, 3.71, 2.51, 2.49, 2.5, 2.47, 2.47], "As100–As103": [2.54, 2.55, 3.77, 4.99, 4.59, 4.39, 4.32], "As100–F248": [3.49, 3.15, 3.35, 2.93, 3.03, 2.77, 2.87], "As103–H249": [3.87, 3.18, 2.4, 2.09, 1.51, 1.51, 1.51], "Al117–F248": [5.34, 4.97, 4.75, 3.76, 3.72, 2.56, 1.89], "Al119–F248": [4.09, 3.7, 3.61, 3.49, 3.37, 2.68, 1.88], "Al184–O214": [2.25, 2.21, 2.43, 2.41, 2.46, 2.65, 2.66], "F248–H249": [0.97, 0.96, 0.95, 1.01, 2.54, 2.88, 3.39]}}}, "hydrogen's_vibrations_in_r²SCAN": {"moving_atoms_with_all_others_held": ["H249"], "harmonic_modes_per_cm": {"start": [571, 743, 2924], "top": [727, 761, 2328], "end": [577, 607, 2142]}, "note": "The top's unstable mode needs atoms that are held here, so it isn't among these, and the top's zero-point term keeps a mode too many.", "zero_point_energy_to_add_eV": {"barrier": {"H": -0.026, "D": -0.019}, "reverse_barrier": {"H": 0.03, "D": 0.021}, "reaction_energy": {"H": -0.057, "D": -0.04}}}, "rates": {"about": "Estimates as (kT/h) exp(−barrier/kT), with any zero-point term above, and with no entropy or tunnelling. They are for atoms that already lie as at that end, so the supply of a reactant isn't in them. A barrier under 0.15 eV has none, nor has a path with no top between its ends, or an end that is held or that lies over a dip. The isotope ratio is from the harmonic partition functions of the modes above. An error of 0.1 eV is a factor of 18 at 125 °C, and of 6 at 400 °C.", "forward at 125 °C": {"log10_per_second": {"HSE06": 9.7, "HISS": 10.2, "r²SCAN": 9.6, "r²SCAN+rVV10": 9.5, "RPBE": 9.6}, "spread_in_decades": 0.7, "rate_over_that_with_D_for_every_moving_H": 1.3}, "forward at 400 °C": {"log10_per_second": {"HSE06": 11.2, "HISS": 11.5, "r²SCAN": 11.2, "r²SCAN+rVV10": 11.1, "RPBE": 11.2}, "spread_in_decades": 0.4, "rate_over_that_with_D_for_every_moving_H": 1.2}, "reverse at 125 °C": {"log10_per_second": {"HSE06": -9.9, "HISS": -12.9, "r²SCAN": -10.6, "r²SCAN+rVV10": -10.1, "RPBE": -6.4}, "spread_in_decades": 6.5, "rate_over_that_with_D_for_every_moving_H": 0.8}, "reverse at 400 °C": {"log10_per_second": {"HSE06": -0.3, "HISS": -2.1, "r²SCAN": -0.8, "r²SCAN+rVV10": -0.5, "RPBE": 1.7}, "spread_in_decades": 3.8, "rate_over_that_with_D_for_every_moving_H": 0.9}}, "electrons_in_HSE06": {"gap of In₀.₅Ga₀.₅As, eV": 0.52, "start": {"iao_charges": {"F248": -0.46, "H249": 0.42, "As100": -0.12, "As103": -0.18}}, "top": {"iao_charges": {"F248": -0.45, "H249": 0.39, "As100": -0.1, "As103": -0.39}}, "end": {"iao_charges": {"F248": -0.54, "H249": 0.0, "As100": -0.07, "As103": -0.12}}}, "ends_in_HSE06": {"start": [{"atom": "F248", "bonds_angstrom": {"H249": 0.958}}, {"atom": "H249", "bonds_angstrom": {"F248": 0.958}}, {"atom": "As100", "bonds_angstrom": {"As103": 2.524, "Ga92": 2.542, "In93": 2.623}, "bond_angles_degrees": [96.8, 97.7, 106.3]}, {"atom": "As103", "bonds_angstrom": {"Al171": 2.43, "As100": 2.524, "Ga96": 2.624, "In95": 2.641}, "bond_angles_degrees": [90.7, 108.3, 111.7, 112.3, 112.9, 119.2]}], "end": [{"atom": "F248", "bonds_angstrom": {"Al119": 1.882, "Al117": 1.882}, "bond_angles_degrees": [97.6]}, {"atom": "H249", "bonds_angstrom": {"As103": 1.513}}, {"atom": "As100", "bonds_angstrom": {"Ga92": 2.445, "As97": 2.459, "In93": 2.634}, "bond_angles_degrees": [99.3, 100.0, 100.3]}, {"atom": "As103", "bonds_angstrom": {"H249": 1.513, "Al171": 2.465, "Ga96": 2.526, "In95": 2.641}, "bond_angles_degrees": [97.1, 98.6, 102.1, 114.7, 117.4, 120.4]}]}, "near_atoms_in_HSE06_angstrom": {"start": {"H249": [-2.09, -2.08, -0.04], "F248": [-2.47, -1.31, 0.38], "As103": [1.03, 0.16, -0.54], "Al171": [1.34, -0.05, 1.86], "In95": [0.05, -2.05, -1.6], "O246": [1.3, -1.99, 1.77], "O145": [1.36, 1.71, 2.16], "As100": [-0.87, 1.78, -0.19], "O151": [-0.13, -0.39, 3.04], "As84": [-1.56, -0.68, -3.14], "Ga92": [-2.73, 1.04, -1.75], "Al180": [-0.1, -2.16, 2.83], "Ga96": [3.2, 0.98, -1.77], "O191": [3.2, -0.4, 2.35], "In93": [0.04, 3.73, -1.69], "Al117": [0.03, 2.91, 2.55], "O128": [-1.73, -2.81, 2.6], "As87": [1.81, 2.46, -3.19], "Al119": [-1.43, 0.41, 3.96], "As98": [-1.04, -4.2, -0.35], "H105": [-4.61, -0.05, 0.9], "In79": [0.17, 0.84, -4.49], "O170": [-2.94, -0.39, 3.37], "O232": [-0.85, 2.13, 3.97], "Al135": [-2.56, -3.98, 1.44], "As99": [-4.88, 0.2, -0.56], "O201": [-1.09, 4.18, 2.29], "Al200": [-3.43, -2.06, 2.98], "O153": [-4.16, -3.27, 1.74], "As97": [-3.44, 4.52, -0.29], "O228": [-3.65, 1.5, 4.98], "O214": [-2.82, -5.43, 2.62], "Al184": [-2.86, -4.67, 4.72]}, "top, those over 0.1 Å from the start": {"H249": [0.0, 0.0, 0.0], "F248": [-0.73, 0.07, 0.68], "As103": [1.95, -0.62, -0.43], "Al171": [1.21, 0.0, 1.89], "In95": [0.16, -2.22, -1.5], "O246": [1.13, -1.93, 1.89], "O145": [1.23, 1.79, 2.03], "As100": [-1.93, 2.61, -0.15], "O151": [-0.15, -0.29, 3.24], "As84": [-1.48, -0.7, -2.97], "Ga92": [-2.86, 1.08, -1.86], "Al180": [-0.2, -2.05, 2.98], "Ga96": [3.37, 0.75, -1.81], "O191": [3.08, -0.33, 2.46], "Al117": [0.03, 3.02, 2.67], "O128": [-1.81, -2.68, 2.56], "As87": [1.83, 2.3, -3.04], "Al119": [-1.52, 0.51, 4.03], "As98": [-1.0, -4.33, -0.28], "H105": [-4.4, -0.16, 0.8], "O232": [-0.89, 2.22, 4.01], "Al135": [-2.57, -3.86, 1.39], "As99": [-4.83, 0.05, -0.63], "As97": [-3.54, 4.48, -0.33], "O214": [-2.84, -5.38, 2.49]}, "end, those over 0.1 Å from the start": {"H249": [0.31, 1.01, -0.85], "F248": [-1.27, 1.38, 2.12], "As103": [1.29, -0.11, -0.55], "In95": [-0.1, -2.12, -1.57], "As100": [-1.99, 2.69, -0.34], "O151": [0.05, -0.45, 3.16], "Ga92": [-2.95, 1.19, -2.02], "Ga96": [3.25, 0.85, -1.81], "In93": [-0.04, 3.77, -1.75], "Al117": [-0.09, 2.76, 2.61], "O128": [-1.69, -2.75, 2.52], "As87": [1.76, 2.39, -3.12], "Al119": [-1.37, 0.53, 3.79], "As98": [-1.01, -4.31, -0.4], "H105": [-4.44, -0.04, 0.74], "O232": [-0.68, 2.19, 4.2], "As99": [-4.88, 0.15, -0.69], "As97": [-3.62, 4.53, -0.44], "O214": [-2.76, -5.47, 2.4], "Al184": [-2.82, -4.62, 4.91]}}, "other_routes_in_r²SCAN": ["Its top lies 0.00 eV over the given one's, and in it As100–As103 doesn't change as named and As100–F248 doesn't change as named."], "run_times": ["r²SCAN relaxation in our DFT code (247 atoms): 162 s on 16 vCPUs (AMD EPYC).", "r²SCAN single point with a search for lower states in our DFT code, 4 runs (247 to 249 atoms): 108 to 241 s each on 32 vCPUs (AMD EPYC, Intel Xeon).", "sketches of the reaction's routes from a model of springs: 3 s on 2 vCPUs (AMD EPYC).", "searches for saddles and their ends with a learned potential, and not DFT (249 atoms): 96 s on one shared H100.", "r²SCAN single point in our DFT code, 6 runs (249 atoms): 74 to 123 s each on 16 vCPUs (AMD EPYC, Intel Xeon).", "r²SCAN relaxation of a reaction's end in our DFT code, 12 runs (249 atoms): 184 to 512 s each on 16 vCPUs (AMD EPYC, Intel Xeon).", "search of the reaction's routes with the learned potential PET-MAD (249 atoms): 1,042 s on 16 vCPUs (AMD EPYC).", "r²SCAN elastic band in our DFT code, 2 runs (249 atoms): 1,200 to 1,351 s each on 32 vCPUs (AMD EPYC).", "HSE06 relaxation in our DFT code (247 atoms): 280 s on 32 vCPUs (AMD EPYC).", "HSE06 single point with a search for lower states in our DFT code, 3 runs (247 to 249 atoms): 53 to 54 s each on one H200.", "HSE06 relaxation of a reaction's end in our DFT code, 2 runs (249 atoms): 21 to 25 s each on one H200.", "HSE06 elastic band in our DFT code (249 atoms): 189 s on one H200.", "HSE06 single point with a search for lower states in our DFT code (249 atoms): 57 s on one H100.", "HISS single point with a search for lower states in our DFT code, 4 runs (247 to 249 atoms): 67 to 107 s each on one H200.", "RPBE single point with a search for lower states in our DFT code, 4 runs (247 to 249 atoms): 78 to 180 s each on 32 vCPUs (AMD EPYC, Intel Xeon).", "r²SCAN+rVV10 single point with a search for lower states in our DFT code, 4 runs (247 to 249 atoms): 88 to 170 s each on 32 vCPUs (AMD EPYC).", "r²SCAN displacements of hydrogen in our DFT code, 3 runs (249 atoms): 376 to 409 s each on 16 vCPUs (AMD EPYC)."]}